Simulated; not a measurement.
{"formula": "CuFeRh4S8", "space_group": "F-43m", "property": "effective masses", "method": {"name": "r²SCAN without spin–orbit coupling or phonons, as the bare bands' conductivity masses, averaged over each edge's carriers at 300 K", "program": "The DFT code and BoltzTraP2 26.3.1"}, "notes": ["The distance to the next band is the least at one k-point, among the states within 0.1 eV of the edge.", "The masses are averaged over magnetic domains.", "The moments are held in their order, which a real crystal may have lost at 300 K. Another order, even of nearly the same energy, can halve or double a heavy mass.", "The remaining notes are on the crystal's structure and ground state.", "r²SCAN's large moments can open a gap in a chalcogenide or pnictide of Fe, Co or Ni that is really a metal, as FeSe is, though a real gap may also be over twice as wide.", "r²SCAN can choose the wrong magnetic order, or give one to a crystal that really has none."], "caution": "Some of these results are doubtful; see the notes after them.", "values": {"electron_mass_mₑ": 6.3, "electron_density_of_states_mass_mₑ": 15, "effective_density_of_conduction_states_at_300_K_per_cm3": 1.5e+21, "distance_to_the_next_conduction_band_of_its_spin_eV": 0.0, "hole_mass_mₑ": 4.9, "hole_density_of_states_mass_mₑ": 8.6, "effective_density_of_valence_states_at_300_K_per_cm3": 6.4e+20, "distance_to_the_next_valence_band_of_its_spin_eV": 0.0}, "structure": {"cell": {"a": 9.854}, "sites": [["Cu", "4a", 0, 0, 0], ["Fe", "4c", 0.25, 0.25, 0.25], ["Rh", "16e", 0.6265, 0.6265, 0.6265], ["S", "16e", 0.3837, 0.3837, 0.3837], ["S", "16e", 0.8648, 0.8648, 0.8648]], "relaxed_in": "r²SCAN", "starting_structure": "a calculated one from the Materials Project"}, "ground_state": {"method": "r²SCAN", "program": "dft", "energy_above_hull_meV_per_atom": 0, "magnetic_order": "antiferromagnetic"}, "notes_on_the_results": {"notes": ["HSE06 puts a band edge in another valley, so the masses may differ from these.", "The gap of these bands, 0.54 eV, is well under HSE06's, 1.28, but HSE06 can overstate the gaps of such compounds, so either may be the nearer.", "The real crystal may be a metal, without these band edges.", "The magnetic cell is twice as large as the crystal's primitive cell. That folds the bands, so the next band can be the same one, brought from another wavevector."], "on_the_method": {"known_error": "We have no test on magnets or on bands as narrow as its electrons' and holes', whose masses depend strongly on the functional, and whose real carriers often hop as small polarons."}}, "run_times": {"this_property": ["r²SCAN single point with band energies, 8 runs (28 atoms, 108 k-points, spin-polarised): from 23 s (bands at 2 k-points) to 3.6 min (bands at 262 k-points) on 16 vCPUs (AMD EPYC), summing to 18 min.", "BoltzTraP2, band interpolation and Boltzmann transport (28 atoms, 24 bands, 360 irreducible k-points): 5 s on 4 vCPUs (AMD EPYC).", "Together these used 4.8 vCPU-hours."]}}